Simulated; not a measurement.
{"formula": "Ca2Pd3Sn2", "space_group": "R3m", "property": "plasma frequency and Fermi velocity", "method": {"name": "r²SCAN", "program": "The DFT code and BoltzTraP2 26.3.1", "known_error": "In our tests on 28 metals, its plasma frequencies missed the measured ones by 13% in the median and were mostly too high, most of all in the magnets Fe and FeSn, at 1.7 and 2.6 times the measured."}, "notes": ["BoltzTraP2 interpolated the bands from 396 irreducible k-points. The sums over the Fermi surface are at 300 K, without spin–orbit coupling. The plasma frequency is Drude's, unscreened. All electrons are taken to have one mean free path λ, which isn't calculated. Correlations that make electrons heavier are left out."], "structure": {"cell": {"a": 4.732, "c": 23.132}, "sites": [["Ca", "3a", 0, 0, 0], ["Ca", "3a", 0, 0, 0.489], ["Pd", "3a", 0, 0, 0.1244], ["Pd", "3a", 0, 0, 0.6143], ["Pd", "3a", 0, 0, 0.8717], ["Sn", "3a", 0, 0, 0.2446], ["Sn", "3a", 0, 0, 0.7471]], "relaxed_in": "r²SCAN", "starting_structure": "a calculated one from the Open Quantum Materials Database"}, "values": {"plasma_frequency_eV": 4.38, "rms_fermi_velocity_1e5_m_per_s": 5.07, "resistivity_times_mean_free_path_1e-16_ohm_m2": 14.7, "lowest_plasma_frequency_eV": 4.06, "highest_plasma_frequency_eV": 4.53, "resistivity_times_mean_free_path_along_best_axis_1e-16_ohm_m2": 14.1, "resistivity_times_mean_free_path_along_worst_axis_1e-16_ohm_m2": 16.0}, "ground_state": {"method": "r²SCAN", "program": "dft", "energy_above_hull_meV_per_atom": 81, "magnetic_order": "none"}, "notes_on_the_results": {"notes": ["The plasma frequency is 4.53 eV in the ab plane and 4.06 along c, with a root mean square of 4.38. On their own k-mesh, these sums have 0.61 states per eV and atom at the Fermi level.", "The resistivity times λ is 14.1 × 10⁻¹⁶ Ω m² in the ab plane and 16.0 along c, with a harmonic mean of 14.7."]}, "run_times": {"this_property": ["r²SCAN single point with band energies, 2 runs (7 atoms, 338 k-points): 24 s (bands at 58 k-points) and 32 s (bands at 144 k-points) on 4 vCPUs (AMD EPYC).", "r²SCAN single point with band energies, 3 runs (7 atoms, 338 k-points): from 22 s (bands at 320 k-points) to 24 s (bands at 396 k-points) on 16 vCPUs (AMD EPYC), summing to 68 s.", "BoltzTraP2, band interpolation and Boltzmann transport, 3 runs (7 atoms, 5 bands): from 8 s (58 irreducible k-points) to 8 s (396 irreducible k-points) on 4 vCPUs (AMD EPYC), summing to 24 s.", "Together these used 23 vCPU-minutes."]}}